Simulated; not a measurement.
{"formula": "Fe2HfSi", "space_group": "Cmcm", "property": "magnetic ground state among collinear orders", "method": {"name": "r²SCAN", "program": "dft", "known_error": "On metals of V to Ni other than oxides and halides in our tests, it told rightly whether a magnet has a net moment or is an antiferromagnet in 82 of 96, made strong magnets' net moments 14% too large on average, and gave moments to 13 of 22 that have no magnetic order. Its competing phases and elements may have used any of our builds. Put on one zero, their energies agreed within 0.13 meV per atom in nine of ten, but about one magnetic run in fifty ended in another state."}, "notes": ["The moments are spins alone, and a site's is that within a sphere whose radius is about 0.4 of its atom's shortest bond.", "The values with spin–orbit coupling rest on a further run, with no atom moved and the spins started along c. All the others leave it out.", "r²SCAN puts the magnetic metals Cr, Fe and Co too low in energy beside many of their compounds, so one that has been made can seem unstable, most of all where that element is among its competing phases.", "Plain r²SCAN's moments in the antiferromagnetic metals that we tested were about right where the measured ones are large, but 1 to 2 μB too high where those are about 2 μB or less. Plain r²SCAN also gives moments, small or large, to many metals that have no magnetic order."], "caution": "Some of these results are doubtful; see the notes after them.", "structure": {"cell": {"a": 3.335, "b": 9.671, "c": 7.011}, "sites": [["Fe", "8f", 0, 0.147, 0.0476], ["Hf", "4c", 0, 0.454, 0.25], ["Si", "4c", 0, 0.7321, 0.25]], "relaxed_in": "r²SCAN", "starting_structure": "a calculated one from the Alexandria database"}, "values": {"magnetic_order": "antiferromagnetic", "kind_of_order_is_decided_in_this_method": true, "net_moment_μB_per_formula_unit": 0.0, "site_moments_μB": {"Fe": [2.31, -2.31]}, "with_spin_orbit": {"sizes_of_spin_moments_μB": {"Fe": 2.31}}, "without_it_on_the_same_k_points": {"sizes_of_spin_moments_μB": {"Fe": 2.31}}, "list_of_orders": [{"order": "the ground state's order (spins opposed in none of the Fe–Fe pairs at 2.66 Å, all at 2.74 Å and none at 2.98 Å)", "energy_meV_per_magnetic_atom": -35}, {"order": "spins opposed in none of the Fe–Fe pairs at 2.66 Å, all at 2.74 Å and all at 2.98 Å", "energy_meV_per_magnetic_atom": -23}, {"order": "spins opposed in none of the Fe–Fe pairs at 2.66 Å, none at 2.74 Å and all at 2.98 Å", "energy_meV_per_magnetic_atom": -13.1}, {"order": "parallel spins", "energy_meV_per_magnetic_atom": 0}, {"order": "spins opposed in all of the Fe–Fe pairs at 2.66 Å, none at 2.74 Å and all at 2.98 Å", "energy_meV_per_magnetic_atom": 179}]}, "ground_state": {"method": "r²SCAN", "program": "dft", "energy_above_hull_meV_per_atom": 104}, "notes_on_the_results": {"notes": ["By their coarse meshes of k-points, the list's energies can be several meV off.", "Spins are parallel out to 2.68 Å, and opposed in all of the Fe–Fe pairs at 2.84 Å and in none at 2.92 Å.", "This is the lowest state found from 19 collinear starts. The list's distances and energies, per Fe, are from rougher runs with fewer k-points, on the structure relaxed from parallel spins. With the two compared states relaxed and with the full k-points, this state lies 48 meV per Fe below parallel spins. The list leaves out further states, from +65 up."]}}